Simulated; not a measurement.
{"material": "amorphous Si₇₃Ba₂₇ oxynitride with 11% N", "family": "silicate glasses and oxynitrides", "design": {"base": "Si", "second": "Ba", "second_percent": 27, "third": null, "third_percent": 0, "fourth": null, "fourth_percent": 0, "nitrogen": 11}, "nominal_atomic_percent": {"Ba": 10.23, "N": 6.83, "O": 55.29, "Si": 27.65}, "method": "One cell of this glass, which learned potentials quenched from the melt and DFT then relaxed. One cell's values scatter about the glass's. Springs kept the hot anions from pairing. So fast a quench leaves more disorder than a real glass has, and the composition may really crystallise or unmix. VASP then calculated the cells in r²SCAN+rVV10 at one k-point, without spin. A cell counts as relaxed if no force is over 0.15 eV/Å. A learned potential proposes how the ions follow a strain or a field, and directions in which it slides are pinned. That can leave one cell's modulus a fifth too high. The moduli are Voigt's averages, an upper bound. Neighbours are counted within 1.32 times the cation's usual distance to its three nearest anions, and their means are over the cations. The mean bond length averages each kind of bond's median. The formation energy is from the elements' crystals and molecules, whose runs had their own cutoff and k-meshes, with no correction. The electrons' responses are plain r²SCAN's. The spectrum is of independent electrons on a finer mesh, with the empty bands raised by HSE06's shift. Tauc's line is fitted where α is 30,000 to 200,000 per cm, and no gap is given where it ends well below the cells' lowest transitions. The index is at 633 nm, from ε∞ in a finite field, with that spectrum's dispersion.", "check_against_measurements": {"summary": "Against measurements on dense films and bulk glasses of oxides and oxynitrides, this method's mean error, and its root-mean-square error in a change, were: density 1% low and 5% (45 cases); Young's modulus 18% low and 21% (29 cases); index 1% high and 3% (34 cases); dielectric constant κ 3% low and 37% (76 cases); Tauc gap 13% low and 23% (31 cases, and 1 with no value). Over amorphous materials of all sorts, they were 1% high and 2% for 50 bond lengths, and 1% high and 13% for 53 coordination numbers. No formation energy or thermal conductivity was compared.", "properties": {"density": {"bar": "met", "least_change_taken_as_resolved": "12%"}, "Young's modulus": {"bar": "missed, with an error in a change of 21% (23% among films), against a bar of 11% and 64% for predicting no change", "least_change_taken_as_resolved": "26%"}, "refractive index": {"bar": "missed, with an error in a change of 4.1% among films, against a bar of 3.5% and 19% for predicting no change", "least_change_taken_as_resolved": "7%"}, "dielectric constant κ": {"bar": "missed, with an error in a change of 37% (45% among films), against a bar of 15% and 90% for predicting no change", "least_change_taken_as_resolved": "57%"}, "Tauc gap": {"bar": "missed, with an error in a change of 23%, against a bar of 9% and 39% for predicting no change", "least_change_taken_as_resolved": "26%"}, "mean bond length": {"bar": "missed, with an error in a change of 2.7% among films, against a bar of 2% and 22% for predicting no change", "least_change_taken_as_resolved": "4%"}, "mean coordination number": {"bar": "missed, with an error in a change of 13% (15% among films), against a bar of 10% and 69% for predicting no change", "least_change_taken_as_resolved": "17%"}}}, "atoms_in_the_cell": {"Ba": 10, "N": 6, "O": 55, "Si": 27}, "density_g_per_cm3": 3.422, "youngs_modulus_gpa": 64.439, "mean_coordination": 4.811, "mean_bond_length_angstrom": 2.098, "formation_energy_ev_per_atom": -2.908, "bulk_modulus_gpa": 47.822, "shear_modulus_gpa": 25.262, "failures": [], "structure_from_the_learned_potential": {"cubic_cell_side_angstrom": 11.473, "positions_angstrom": {"Ba": [[2.906, 8.462, 4.67], [1.677, 2.504, 10.263], [10.817, 0.045, 4.568], [9.0, 2.065, 0.857], [4.084, 4.497, 1.915], [2.718, 1.836, 6.308], [7.532, 4.545, 8.034], [3.834, 9.095, 8.464], [6.829, 7.568, 4.598], [5.35, 1.183, 11.068]], "N": [[9.524, 9.881, 0.249], [9.118, 2.649, 3.671], [1.515, 5.003, 1.621], [11.182, 6.778, 6.667], [4.245, 0.219, 4.097], [0.297, 9.028, 5.027]], "O": [[6.891, 3.545, 5.31], [10.234, 9.363, 2.867], [4.188, 7.09, 6.337], [3.626, 4.21, 10.735], [9.5, 7.394, 1.46], [10.149, 6.159, 10.717], [8.563, 9.737, 9.178], [9.976, 4.809, 5.171], [10.817, 10.948, 9.591], [2.653, 10.681, 2.004], [2.946, 7.29, 1.88], [0.591, 7.37, 2.894], [6.28, 3.489, 0.82], [7.828, 5.672, 0.593], [4.149, 5.922, 8.65], [6.052, 5.185, 10.198], [10.175, 4.833, 1.524], [0.613, 1.874, 7.92], [3.241, 9.181, 11.416], [5.76, 11.011, 1.518], [11.16, 8.495, 9.974], [3.888, 1.685, 2.228], [8.114, 1.244, 5.626], [8.369, 6.443, 6.443], [0.091, 2.752, 0.789], [2.81, 0.298, 10.993], [6.604, 1.7, 3.414], [0.927, 7.219, 0.232], [2.16, 5.343, 7.033], [5.491, 9.527, 5.215], [7.68, 9.179, 2.207], [10.574, 9.359, 7.384], [5.258, 8.354, 1.551], [7.073, 1.632, 8.047], [3.347, 10.609, 6.351], [8.161, 3.671, 10.397], [1.622, 0.878, 3.8], [9.399, 2.625, 7.56], [1.685, 8.417, 7.311], [0.79, 10.205, 0.263], [0.119, 3.623, 3.35], [11.137, 2.589, 5.628], [7.867, 0.365, 10.79], [5.514, 0.62, 6.298], [0.839, 6.224, 9.19], [4.537, 2.966, 4.333], [9.342, 0.066, 7.439], [6.894, 9.352, 11.208], [5.488, 11.044, 8.802], [4.419, 1.965, 8.332], [9.775, 7.274, 4.387], [4.648, 4.486, 6.46], [11.294, 4.356, 7.731], [5.42, 5.444, 4.046], [4.226, 6.798, 11.098]], "Si": [[11.017, 2.827, 7.257], [9.405, 5.975, 0.694], [0.254, 8.455, 6.632], [10.992, 9.877, 10.821], [4.718, 10.876, 5.54], [0.041, 6.978, 10.379], [7.072, 4.43, 11.279], [9.849, 10.346, 8.4], [4.431, 5.438, 10.174], [2.921, 0.454, 3.011], [8.127, 10.289, 10.665], [3.762, 5.765, 7.072], [9.208, 8.969, 1.644], [8.417, 1.353, 7.213], [4.998, 1.591, 3.493], [6.34, 9.587, 1.274], [1.409, 6.629, 1.67], [2.385, 10.535, 0.394], [10.383, 3.458, 4.385], [5.541, 0.897, 7.929], [0.668, 5.749, 7.626], [10.999, 8.215, 3.81], [7.712, 2.342, 4.468], [3.923, 7.931, 0.732], [9.796, 6.311, 5.746], [0.174, 4.027, 1.76], [5.404, 4.202, 5.018]]}}, "structure_relaxed_by_dft": {"cubic_cell_side_angstrom": 11.452, "positions_angstrom": {"Ba": [[2.913, 8.45, 4.645], [1.669, 2.524, 10.267], [10.793, 0.063, 4.572], [8.982, 2.034, 0.843], [4.064, 4.46, 1.916], [2.703, 1.842, 6.296], [7.536, 4.565, 8.018], [3.886, 9.059, 8.415], [6.822, 7.566, 4.573], [5.325, 1.202, 11.043]], "N": [[9.483, 9.876, 0.243], [9.13, 2.629, 3.651], [1.501, 4.987, 1.585], [11.164, 6.77, 6.644], [4.241, 0.203, 4.08], [0.313, 9.021, 5.006]], "O": [[6.905, 3.546, 5.287], [10.216, 9.36, 2.855], [4.202, 7.077, 6.323], [3.624, 4.187, 10.721], [9.505, 7.381, 1.445], [10.147, 6.117, 10.694], [8.537, 9.688, 9.151], [9.924, 4.791, 5.187], [10.785, 10.929, 9.57], [2.634, 10.649, 2.008], [2.94, 7.264, 1.877], [0.586, 7.356, 2.875], [6.279, 3.474, 0.838], [7.811, 5.668, 0.598], [4.147, 5.906, 8.634], [6.047, 5.162, 10.183], [10.151, 4.806, 1.529], [0.61, 1.867, 7.937], [3.227, 9.161, 11.394], [5.754, 11.006, 1.526], [11.112, 8.475, 9.955], [3.877, 1.675, 2.217], [8.103, 1.244, 5.622], [8.338, 6.456, 6.428], [0.081, 2.693, 0.85], [2.793, 0.31, 10.987], [6.612, 1.68, 3.407], [0.94, 7.22, 0.218], [2.168, 5.319, 7.007], [5.49, 9.52, 5.259], [7.66, 9.152, 2.196], [10.57, 9.359, 7.352], [5.237, 8.346, 1.558], [7.042, 1.667, 8.031], [3.32, 10.612, 6.344], [8.168, 3.662, 10.39], [1.615, 0.887, 3.8], [9.382, 2.623, 7.566], [1.699, 8.386, 7.294], [0.773, 10.18, 0.272], [0.144, 3.668, 3.384], [11.123, 2.587, 5.635], [7.829, 0.365, 10.734], [5.477, 0.659, 6.283], [0.86, 6.222, 9.165], [4.551, 2.946, 4.322], [9.294, 0.06, 7.436], [6.858, 9.33, 11.181], [5.485, 11.042, 8.779], [4.384, 1.98, 8.338], [9.759, 7.267, 4.369], [4.66, 4.47, 6.446], [11.275, 4.356, 7.721], [5.412, 5.435, 4.027], [4.222, 6.777, 11.079]], "Si": [[10.999, 2.825, 7.264], [9.394, 5.954, 0.691], [0.27, 8.444, 6.608], [10.955, 9.859, 10.804], [4.699, 10.87, 5.54], [0.045, 6.962, 10.352], [7.069, 4.416, 11.27], [9.822, 10.316, 8.378], [4.428, 5.42, 10.154], [2.914, 0.451, 3.007], [8.089, 10.265, 10.628], [3.768, 5.747, 7.054], [9.192, 8.95, 1.636], [8.39, 1.36, 7.212], [5.005, 1.568, 3.475], [6.32, 9.573, 1.273], [1.4, 6.615, 1.654], [2.369, 10.513, 0.396], [10.372, 3.459, 4.393], [5.516, 0.925, 7.914], [0.678, 5.746, 7.602], [10.984, 8.208, 3.795], [7.719, 2.335, 4.452], [3.911, 7.911, 0.728], [9.77, 6.309, 5.733], [0.17, 4.008, 1.777], [5.41, 4.19, 5.001]]}}, "run_times": ["melt and quench on the learned potential PET-MAD-S 1.6 (with VASP's single points, to correct its pressure), 6 runs (95 to 100 atoms): 5,573 to 8,802 s each on 4 vCPUs (AMD EPYC).", "r²SCAN+rVV10 relaxation in VASP, 6 runs (95 to 100 atoms): 239 to 996 s each on 16 vCPUs (AMD EPYC, Intel Xeon).", "r²SCAN response to a field in VASP, 4 runs (95 to 100 atoms): 815 to 1,051 s each on 16 vCPUs (AMD EPYC, Intel Xeon).", "r²SCAN+rVV10 force constants in VASP, 4 runs (95 to 100 atoms): 675 to 1,206 s each on 16 vCPUs (AMD EPYC, Intel Xeon).", "r²SCAN+rVV10 elastic constants in VASP, 6 runs (95 to 100 atoms): 532 to 998 s each on 16 vCPUs (AMD EPYC, Intel Xeon).", "HSE06 levels in VASP, 4 runs (95 to 100 atoms): 106 to 241 s each on 16 vCPUs (AMD EPYC).", "r²SCAN optical spectrum in VASP, 4 runs (95 to 100 atoms): 305 to 662 s each on 16 vCPUs (AMD EPYC, Intel Xeon)."]}